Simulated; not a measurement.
{"formula": "Cu2TeCl6", "space_group": "R-3", "property": "relaxed structure and formation energy", "method": {"name": "r²SCAN+rVV10", "program": "dft", "known_error": "On layered crystals in our tests, it missed measured formation enthalpies by 0.08 eV per atom and volumes by 1.9% on average. Its competing phases and elements may have used any of our builds. Put on one zero, their energies agreed within 0.13 meV per atom in nine of ten, but about one magnetic run in fifty ended in another state."}, "notes": ["A learned potential took the relaxation's first steps, and DFT finished it. No distortion of lower symmetry was looked for, except any that an order of spins or orbitals brings, so the crystal may be unstable against one.", "The values with spin–orbit coupling rest on a further run, with no atom moved. All the others leave it out.", "The hull is built from a list of measured and predicted phases of these elements, in the same method. Most of those were relaxed by a learned potential and then loosely by DFT, which in a few left the potential's cell as it was.", "In our tests the cohesive energies of 22 transition metals missed by 0.4 eV per atom on average, and a compound carries its elements' errors in proportion.", "The formation energy is relative to fcc Cu, trigonal Te and Cl₂ molecules.", "Our list of phases has no other structure of this formula, so none was compared.", "r²SCAN binds monovalent Cu in halides too weakly against divalent Cu and the metal, by 0.3 to 0.5 eV for each Cu atom in our tests against measurement. So it makes the real CuCl, CuBr and CuI unstable, and halides with less Cu too stable.", "r²SCAN+rVV10 puts Cu's and Ag's filled d levels too high, so such a compound's gap is typically 1 to 2 eV too narrow, and can close.", "With spin–orbit coupling a gap in r²SCAN+rVV10 is usually too narrow, so it needn't be nearer the real one than the gap without."], "structure": {"cell": {"a": 6.414, "c": 17.802}, "sites": [["Cu", "6c", 0, 0, 0.2536], ["Te", "3a", 0, 0, 0], ["Cl", "18f", -0.0128, 0.324, 0.9165]], "relaxed_in": "r²SCAN+rVV10", "before_relaxation": {"source": "a calculated one, made by putting other elements into a structure from the Materials Project or the Crystallography Open Database and relaxing it with the learned potential PET-OMat", "space_group": "R-3", "cell": {"a": 6.587, "c": 19.588}, "sites": [["Cu", "6c", 0, 0, 0.2609], ["Te", "3a", 0, 0, 0], ["Cl", "18f", 0.0041, 0.3233, 0.9218]]}}, "values": {"formation_energy_eV_per_atom": -0.699, "energy_above_hull_meV_per_atom": 63, "cohesive_energy_eV_per_atom": 2.77, "band_gap_eV": 1.63, "gap_is_direct": false, "least_direct_gap_eV": 1.7, "density_g_per_cm3": 3.67, "volume_Å3_per_atom": 23.49, "magnetic_order": "none", "formation_energy_with_spin_orbit_eV_per_atom": -0.694, "band_gap_with_spin_orbit_eV": 1.38, "least_direct_gap_with_spin_orbit_eV": 1.4, "dimensions_of_bonding": 2, "is_polar": false, "nearest_neighbours_Å": {"Cu–Cl": 2.21, "Te–Cl": 2.59}, "neighbours": {"Cu": "3 Cl at 2.21 Å [CuCl₃ trigonal plane]", "Te": "6 Cl at 2.59 Å [TeCl₆ octahedron]", "Cl": "1 Cu at 2.21 Å and 1 Te at 2.59 Å (Cu–Cl–Te 111°)"}, "lowest_mixture_of_other_formulas": [{"formula": "CuCl2", "space_group": "C2/m", "share_of_atoms": 0.667, "formation_energy_eV_per_atom": -0.804, "structure_is_from": "the Materials Project"}, {"formula": "TeCl4", "space_group": "C2/c", "share_of_atoms": 0.222, "formation_energy_eV_per_atom": -0.803, "structure_is_from": "the Materials Project"}, {"formula": "Te3Cl2", "space_group": "P2_1/c", "share_of_atoms": 0.111, "formation_energy_eV_per_atom": -0.421, "structure_is_from": "the Materials Project"}], "energy_above_that_mixture_meV_per_atom": 63}, "notes_on_the_results": {"notes": ["Through its 3 Cl, Cu shares corners with 3 Te. Through its 6 Cl, Te shares corners with 6 Cu.", "The strongest bonds, judged by their lengths, form layers, and the shortest contact between those is Cl–Cl at 3.62 Å.", "No moments survive from a start with parallel spins.", "The band gap is indirect, from the zone-boundary point k = (0, 0.5, 1) to a point near k = (0, 0, 0.6). The least direct gap lies at a point near k = (0, 0, 0.39). Here k is in the reciprocal axes of the conventional cell."]}, "run_times": {"relaxation_and_ground_state": ["r²SCAN+rVV10 single point, 2 runs (9 atoms): 6 s (3×3×3 k-mesh) and 11 s (50 k-points, spin-polarised) on 4 vCPUs (Intel Xeon).", "r²SCAN+rVV10 relaxation (9 atoms, 50 k-points, 6 steps): 16 s on 4 vCPUs (Intel Xeon).", "r²SCAN+rVV10 relaxation (9 atoms, 6×6×6 k-mesh, 2 steps): 14 s on 16 vCPUs (Intel Xeon).", "r²SCAN+rVV10 single point with band energies (9 atoms, 4×4×4 k-mesh, bands at 69 k-points): 6 s on 16 vCPUs (Intel Xeon).", "r²SCAN+rVV10 single point with band energies (9 atoms, 4×4×4 k-mesh, bands at 17 k-points): 12 s on 4 vCPUs (Intel Xeon).", "r²SCAN+rVV10+SOC single point with band energies, 2 runs (9 atoms, 3×3×3 k-mesh): 7 s (bands at 12 k-points) and 11 s (with a search for the band edges over many further k-points) on 16 vCPUs (Intel Xeon).", "Together these used 13 vCPU-minutes."]}}